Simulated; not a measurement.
{"formula": "EuTiO3", "space_group": "Pm-3m", "property": "relaxed structure and ground state", "method": {"name": "r²SCAN+rVV10", "program": "dft", "in_general": "The crystal is relaxed with density functional theory in a plane-wave PAW code, using r²SCAN+rVV10, with spin. That is r²SCAN, a meta-GGA functional, with the nonlocal rVV10 term for dispersion forces. DFT starts from a learned potential's guess (PET-MAD or PET-OMat) where that lies near the starting structure, and from the starting structure too where the guess goes far. A few collinear magnetic orders are tried wherever a moment survives, and the relaxation keeps the starting symmetry unless such an order lowers it. All this is at 0 K, for perfectly ordered crystals, without zero-point energy, spin–orbit coupling or a Hubbard U.", "caveats": ["r²SCAN can make the volume of a compound of divalent Eu 5% too small. It also binds trivalent Eu too weakly, by about 0.6 eV for each Eu atom beyond its usual error, in our test against measurement.", "The ground state's runs didn't search the filling of the open d or f shell, so a state of lower energy, perhaps with a gap, may have been missed."]}, "notes": ["r²SCAN can make the volume of a compound of divalent Eu 5% too small. It also binds trivalent Eu too weakly, by about 0.6 eV for each Eu atom beyond its usual error, in our test against measurement."], "caution": "Some of these results are doubtful; see the notes after them.", "values": {"volume_Å3_per_atom": 11.76, "density_g_per_cm3": 7.0, "formation_energy_eV_per_atom": -3.531, "cohesive_energy_eV_per_atom": 6.7, "band_gap_eV": 0.0, "magnetic_order": "antiferromagnetic", "net_spin_moment_μB_per_formula_unit": 0.0, "largest_atomic_spin_moment_μB": 6.67}, "structure": {"cell": {"a": 3.888}, "sites": [["Eu", "1a", 0, 0, 0], ["Ti", "1b", 0.5, 0.5, 0.5], ["O", "3c", 0, 0.5, 0.5]], "relaxed_in": "r²SCAN+rVV10", "starting_structure": "a measured one from the Crystallography Open Database", "before_relaxation": {"space_group": "Pm-3m", "cell": {"a": 3.905}, "sites": [["Eu", "1a", 0, 0, 0], ["Ti", "1b", 0.5, 0.5, 0.5], ["O", "3c", 0, 0.5, 0.5]]}}, "measured": ["Measured at an unlisted temperature: a = 3.905 Å (Brous et al., Acta Crystallographica 6, 67, 1953; COD 2310755). The relaxed volume is 1.3% smaller."], "notes_on_the_results": {"notes": ["Relaxed EuTiO₃: space group Pm-3m, 5 atoms in the primitive cell, 11.76 Å³ per atom, 7.00 g/cm³", "Neighbours: Eu has 12 O at 2.75 Å [EuO₁₂ cuboctahedron]. Ti has 6 O at 1.94 Å [TiO₆ octahedron]. O has 2 Ti at 1.94 Å (180° apart) and 4 Eu at 2.75 Å. The shortest Eu–Ti distance is 3.37 Å, Eu–Eu 3.89 Å and Ti–Ti 3.89 Å.", "Formation energy: −3.531 eV per atom, from distorted bcc Eu (space group Cmme, antiferromagnetic in r²SCAN+rVV10), ω-Ti (space group P6/mmm, lower in r²SCAN+rVV10 than its usual form) and O₂ molecules.", "Magnetism: antiferromagnetic, with no net moment. Spins are opposed in all of the Eu–Eu pairs at 3.89 Å and in none at 5.50 Å. The spins form alternating (111) layers, 2.2 Å apart. The pairs that O bridges at over 140° are Eu–O–Eu at 5.50 Å (180°), all parallel. The moments within atomic spheres, whose radii are about 0.4 of each atom's shortest bond and so grow with it, are Eu ±6.67 μB.", "This is the lowest state found from 16 collinear starts. On the structure relaxed from parallel spins, rougher runs with fewer k-points give the states these energies in meV per Eu, by the share of Eu–Eu pairs that are opposed: this order (all at 3.89 Å and none at 5.50 Å), −4.7; parallel, 0; 1/3 at 3.89 Å and 2/3 at 5.50 Å, +4.1; 2/3 at 3.89 Å and 2/3 at 5.50 Å, +4.1. With the full k-points, and relaxed only where that promised a gain, this state lies 4.3 meV per Eu below parallel spins. This order promised next to none, so its structure is the one to which the parallel start relaxed.", "Band gap (r²SCAN+rVV10): none, as the valence and conduction bands overlap, by at least 0.05 eV. The density of states at the Fermi level, averaged over about 0.1 eV, is 0.26 per eV per atom. But r²SCAN puts europium's filled 4f states too high, which often closes a gap. The electrons here nearly fill whole bands, so the real crystal may well be a semiconductor."], "on_the_method": {"caveats": ["The density of states at the Fermi level, averaged over about 0.1 eV, is 0.26 per eV per atom. But r²SCAN puts europium's filled 4f states too high, which often closes a gap."]}}, "run_times": {"this_calculation": ["r²SCAN+rVV10 single point, 23 runs (spin-polarised): from 5 s (5 atoms, 128 k-points) to 15 s (10 atoms, 9×9×9 k-mesh) on 4 vCPUs, summing to 3.0 min.", "r²SCAN+rVV10 single point, 3 runs (20 atoms, 108 k-points, spin-polarised, light settings): 7 to 9 s each on 16 vCPUs, summing to 24 s.", "r²SCAN+rVV10 relaxation (5 atoms, 686 k-points, spin-polarised, 5 steps): 9 s on 4 vCPUs (Intel Xeon).", "r²SCAN+rVV10 single point with band energies, 2 runs (10 atoms, 9×9×9 k-mesh, spin-polarised): 6 s (bands at 72 k-points) and 18 s (bands at 232 k-points) on 16 vCPUs.", "r²SCAN+rVV10 single point with band energies (10 atoms, 9×9×9 k-mesh, bands at 12 k-points, spin-polarised): 16 s on 4 vCPUs (AMD EPYC).", "Together these used 27 vCPU-minutes."]}}